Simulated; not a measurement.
{"formula": "Sr2TaMoO6", "space_group": "I4/m", "property": "relaxed structure and formation energy", "method": {"name": "r²SCAN+U (U = 2.7 eV on Mo)", "program": "dft", "known_error": "On oxides and halides with a U in our tests, it missed measured formation enthalpies by 0.03 eV per atom and volumes by 1% on average. Its competing phases and elements may have used any of our builds. Put on one zero, their energies agreed within 0.13 meV per atom in nine of ten, but about one magnetic run in fifty ended in another state."}, "notes": ["The values with spin–orbit coupling rest on a further run, with no atom moved and the spins started along c. All the others leave it out.", "The hull is built from a list of measured and predicted phases of these elements, in the same method. Most of those were relaxed by a learned potential and then loosely by DFT, which in a few left the potential's cell as it was.", "The energies of the metals with a U, and of O₂, F₂ and Cl₂, each have a shift that is fitted to measured formation enthalpies.", "A label such as O1 counts that element's sites, in the structure's order.", "The formation energy is relative to fcc Sr (ferromagnetic in r²SCAN, unlike the real metal; the moments lower that metal by about 8 meV per Sr atom), bcc Ta, Mo's fitted energy and O₂'s fitted energy.", "Its gap is called direct or indirect in the zone of the magnetic cell, which is twice as large as the crystal's primitive cell and folds its bands.", "The gap in r²SCAN+U may be too narrow, but a U on Mo or W can also open a gap in a crystal that is really a metal.", "r²SCAN+U can choose the wrong magnetic order, or give one to a crystal that really has none."], "caution": "Some of these results are doubtful; see the notes after them.", "values": {"formation_energy_eV_per_atom": -3.097, "energy_above_hull_meV_per_atom": 0, "band_gap_eV": 2.22, "gap_is_direct": false, "least_direct_gap_eV": 2.63, "density_g_per_cm3": 6.93, "volume_Å3_per_atom": 13.14, "magnetic_order": "antiferromagnetic", "kind_of_order_is_decided_in_this_method": true, "net_moment_μB_per_formula_unit": 0.0, "formation_energy_with_spin_orbit_eV_per_atom": -3.095, "band_gap_with_spin_orbit_eV": 2.21, "dimensions_of_bonding": 3, "is_polar": false, "nearest_neighbours_Å": {"Ta–O": 1.98, "Mo–O": 2.1, "Sr–O": 2.61}, "neighbours": {"Sr": "12 O (4 at 2.61, 4 at 2.84 and 4 at 3.14 Å) [distorted SrO₁₂ cuboctahedron]", "Ta": "6 O at 1.98 Å [TaO₆ octahedron]", "Mo": "6 O (2 at 2.10 and 4 at 2.11 Å) [MoO₆ octahedron]", "O1": "1 Ta at 1.98 Å, 1 Mo at 2.10 Å (Ta–O–Mo 180°) and 4 Sr at 2.84 Å", "O2": "1 Ta at 1.98 Å, 1 Mo at 2.11 Å (Ta–O–Mo 158°) and 4 Sr (2 at 2.61 and 2 at 3.14 Å)"}, "shortest_distances_of_other_pairs_Å": {"Sr–Ta": 3.49, "Sr–Mo": 3.49}, "lowest_mixture_of_other_formulas": [{"formula": "Sr5Ta4O15", "space_group": "P-3c1", "share_of_atoms": 0.6, "formation_energy_eV_per_atom": -3.421, "structure_is_from": "the Materials Project"}, {"formula": "SrMoO3", "space_group": "P-1", "share_of_atoms": 0.375, "formation_energy_eV_per_atom": -2.637, "structure_is_from": "the Materials Project"}, {"formula": "Mo", "share_of_atoms": 0.025}], "energy_above_that_mixture_meV_per_atom": -55}, "structure": {"cell": {"a": 5.674, "c": 8.161}, "sites": [["Sr", "4d", 0, 0.5, 0.25], ["Ta", "2a", 0, 0, 0], ["Mo", "2b", 0, 0, 0.5], ["O", "4e", 0, 0, 0.2428], ["O", "8h", 0.194, 0.2902, 0]], "relaxed_in": "r²SCAN+U (U = 2.7 eV on Mo)", "before_relaxation": {"source": "a calculated one, made by putting other elements into a structure from the Materials Project or the Crystallography Open Database and relaxing it with the learned potential PET-OMat", "space_group": "I4/m", "cell": {"a": 5.744, "c": 8.244}, "sites": [["Sr", "4d", 0, 0.5, 0.25], ["Ta", "2a", 0, 0, 0], ["Mo", "2b", 0, 0, 0.5], ["O", "4e", 0, 0, 0.2415], ["O", "8h", 0.1907, 0.2914, 0]]}}, "notes_on_the_results": {"notes": ["DFT reaches this structure both by itself and after a learned potential has taken the relaxation's first steps. Its relaxation looked for no distortion of lower symmetry, except any that an order of spins or orbitals brings. A separate calculation of its harmonic phonons, in the same method, gave an imaginary mode. That may mean that the crystal would distort at 0 K, but in a metal or a magnet it can also be only an error of that calculation. These values are for the structure as given.", "Through its 12 O, Sr shares faces with 6 Sr, 4 Ta and 4 Mo, and corners with 12 Sr. Through its 6 O, Ta shares faces with 8 Sr, and corners with 6 Mo. Through its 6 O, Mo shares faces with 8 Sr, and corners with 6 Ta.", "Another structure of this formula, one from Alexandria in space group P2_1/c, lies 3 meV per atom below the crystal, which counts as a tie, and has nearly the same volume.", "The lowest calculated mixture of competing phases rests on the fitted energy of Mo, with which that metal's compounds are usually off by 0.1 eV for each of its atoms, and seldom by over 0.3. Alloys and other metal-rich compounds of Mo are left out in r²SCAN+U, and one of them might lower the mixture.", "Occupations of the d shells' natural orbitals, out of 1 for each spin, with U = 2.7 eV on Mo: Mo, majority 0.98, 0.97 × 2, 0.29 × 2 and minority 0.26 × 2, 0.13 × 2, 0.12."]}, "run_times": {"relaxation_and_ground_state": ["The learned potential PET-MAD, first guess at the structure, which DFT may not use (10 atoms): 10 s on 4 vCPUs (AMD EPYC).", "r²SCAN+U single point, 7 runs (spin-polarised): from 9 s (10 atoms, 4×4×4 k-mesh, light settings) to 18 s (10 atoms, 300 k-points) on 4 vCPUs (AMD EPYC), summing to 89 s.", "r²SCAN+U single point, 2 runs (20 atoms, spin-polarised): 10 s (32 k-points, light settings) and 13 s (150 k-points) on 16 vCPUs (AMD EPYC).", "r²SCAN+U relaxation, 2 runs (spin-polarised): 9 s (10 atoms, 5×5×5 k-mesh, 7 steps) and 10 s (20 atoms, 36 k-points, 5 steps) on 16 vCPUs (AMD EPYC).", "r²SCAN+U relaxation (10 atoms, 4×4×4 k-mesh, spin-polarised, 5 steps): 16 s on 4 vCPUs (AMD EPYC).", "r²SCAN+U single point (10 atoms, 4×4×4 k-mesh, light settings): 5 s on 4 vCPUs (AMD EPYC).", "r²SCAN+U single point with band energies, 2 runs (20 atoms, 150 k-points, spin-polarised): 12 s (bands at 12 k-points) and 22 s (bands at 54 k-points) on 16 vCPUs.", "r²SCAN+U single point with band energies (20 atoms, 36 k-points, bands at 11 k-points, spin-polarised): 20 s on 4 vCPUs (AMD EPYC).", "r²SCAN+U+SOC single point with band energies (20 atoms, 36 k-points, bands at 11 k-points): 72 s on 16 vCPUs (AMD EPYC).", "Together these used 49 vCPU-minutes."]}}